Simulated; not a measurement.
{"formula": "AuInGa", "space_group": "P4/nmm", "property": "optical response and colour of a metal", "method": {"name": "r²SCAN", "program": "dft", "known_error": "In our tests on 21 metals, its reflectance near 633 nm missed the measured one by 4 percentage points in the median, but by 19 to 28 in copper, TiN and AuAl₂, and in an earlier test by 38 in VN."}, "notes": ["The spectrum is that of independent particles, without local fields or spin–orbit coupling. The free electrons' damping isn't calculated, but taken as 0.1 eV. The transitions between bands are smeared by 0.1 eV, and their lifetimes, which would smooth peaks and dips, are left out.", "A reflectance is a flat surface's at normal incidence, and the colour is that of its mirror reflection in daylight. They and ε are means over polarisations. The film is free-standing and has that mean ε, and the sunlight is AM1.5G. The sphere is far smaller than the wavelength, and a value for a range is a mean over photon energy. The dip is the lowest clear local minimum from 390 to 750 nm, and its place is only rough.", "r²SCAN puts the filled d bands of Au too high, so any transitions from them begin too low, in a true metal by some tenths of an eV.", "The lowest plasmon is taken as the first energy at which ε₁ rises through zero with an ε₂ under 2, or under 5 if that zero is sharp. The strongest peak of energy loss can lie far higher. Over 8 eV ε₁ often grazes zero, so the plasmon can be many eV wide, and another zero could have counted. Its energy hasn't been tested against measurement."], "structure": {"origin_choice": 2, "cell": {"a": 4.495, "c": 6.321}, "sites": [["Au", "2c", 0.25, 0.25, 0.2761], ["In", "2a", 0.75, 0.25, 0], ["Ga", "2b", 0.75, 0.25, 0.5]], "relaxed_in": "r²SCAN", "starting_structure": "a calculated one from the Open Quantum Materials Database"}, "values": {"unscreened_plasma_energy_of_free_electrons_eV": 7.21, "least_unscreened_plasma_energy_over_polarisations_eV": 7.09, "polarisation_of_plasmon_and_onset": "none, as they are those of the mean ε", "lowest_plasmon_eV": 10.97, "interband_onset_eV": null, "reflectance_percent": {"450 nm": 79, "550 nm": 70, "633 nm": 62, "650 nm": 61}, "permittivity_at_633_nm": {"ε1": -4.6, "ε2": 29}, "dip_in_reflectance": {"wavelength_nm": 670, "reflectance_percent": 60}, "interband_ε2": {"0.5 eV": 83, "0.75 eV": 55, "1 eV": 37, "1.25 eV": 26, "1.5 eV": 19, "2 eV": 29, "3 eV": 8.3, "5 eV": 4.0}, "plasmonic_quality_−ε1/ε2_at_633_nm": 0.16, "colour_CIELAB": {"L*": 87, "a*": -3, "b*": -7, "C*": 8}, "sunlight_absorbed_by_an_opaque_piece_percent": 25, "daylight_through_a_10_nm_film_percent": 12, "width_of_hyperbolic_range_eV": 0.0, "absorption_of_a_small_sphere_in_water_um2_per_um3": {"400 to 700 nm": 8.8, "700 to 1350 nm": 3.8}, "mean_interband_ε2_from_800_to_2500_nm": 40}, "ground_state": {"method": "r²SCAN", "program": "dft", "energy_above_hull_meV_per_atom": 16, "magnetic_order": "none"}, "notes_on_the_results": {"notes": ["The free electrons' plasma energy is 7.21 eV (7.3 across c and 7.1 along c). With the transitions between bands, the lowest plasmon lies at 10.97 eV, where the mean ε₁ rises through zero and ε₂, with the free electrons' part, is 1.3.", "Up to 8 eV, the mean ε₂ of the transitions between bands has local peaks of 95 at 0.4 eV and 31 at 2.2 eV. It is already over 1 at 0.3 eV, the lowest energy that is looked at, so no onset is given. A clear window, in which it stays under 1 just above the plasmon, is looked for only where the plasmon lies under 5 eV.", "At 633 nm, depending on the polarisation, it reflects 63% across c and 61% along c, a contrast of 2 points.", "Between 0.5 and 5 eV, a small sphere of it in water absorbs with its most prominent peak at 1.76 eV, where its cross-section for each volume is 8.8 μm² per μm³ and ε is −6.3 + 20i for the polarisation that absorbs most. By 5 eV that cross-section has risen further, to 129. The sphere's plasmon needs ε₁ near −3.5 and a small ε₂."]}, "run_times": {"this_property": ["r²SCAN single point with independent-particle optics (6 atoms, 490 k-points, 245-point k-mesh for the optics, 84 bands, k·p interpolation between the k-points): 42 s on 4 vCPUs (AMD EPYC)."]}}